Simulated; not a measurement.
{"formula": "InSb3Te6", "space_group": "P2_1/m", "property": "orbital make-up of the electronic states", "method": {"name": "r²SCAN+rVV10, with Löwdin's projections of the states", "program": "our DFT code", "known_error": "In our tests on 61 crystals, our DFT code and VASP agreed within 0.05 eV on a centre and 1 point on a share nine times in ten, but another choice of orbitals often changes a share by 10 to 60% of itself, and typically moves a centre by 0.1 eV, or by 0.3 for an early metal's d and 0.7 for a metal's p."}, "notes": ["Our DFT code projects the states on free atoms' orbitals, made orthogonal by Löwdin's method, and our own script averages over energy, so counts and shares are approximate.", "A shell's centre is the mean energy of the middle 80% of its filled states, over all its element's atoms, and its marks are the means around their 10% and 90% points. Its count includes its share of the bonds, so a formally empty shell has one too.", "Energies are from the valence-band top, and states are counted down to −17 eV. A shell may have gaps between its marks, so its centre is a mean and needn't be a level. Weight in a distant band can pull a mark far out, and the centre too.", "The shares of the highest filled and the lowest empty state are means over any states that are degenerate with them. Those within 0.3 eV can differ, since a flatter band nearby can outweigh that state.", "The rest of the states lies in shells that aren't named, such as most elements' outer s, or in no orbital, as between the atoms.", "These states are calculated without spin–orbit coupling, which would split In 5p, Sb 5p and Te 5p.", "The remaining notes are on the crystal's structure and ground state.", "Without spin–orbit coupling, a narrow gap in r²SCAN+rVV10 of a compound of Sb, Te, Hg or Tl can be too wide as well as too narrow."], "caution": "The crystal's structure or ground state is in some doubt; see the notes after the results.", "values": {"filled_shells": {"In 5s": {"electrons_per_atom": 1.2, "centre_eV": -5.8, "lower_mark_eV": -10.5, "upper_mark_eV": -2.5}, "In 5p": {"electrons_per_atom": 1.7, "centre_eV": null, "lower_mark_eV": null, "upper_mark_eV": -1.4}, "Sb 5s": {"electrons_per_atom": 1.9, "centre_eV": -9.02, "lower_mark_eV": -12.5, "upper_mark_eV": -2.4}, "Sb 5p": {"electrons_per_atom": 2.8, "centre_eV": null, "lower_mark_eV": null, "upper_mark_eV": -1.7}, "Te 5s": {"electrons_per_atom": 1.8, "centre_eV": -11.1, "lower_mark_eV": -12.6, "upper_mark_eV": -6.8}, "Te 5p": {"electrons_per_atom": 4.3, "centre_eV": -2.58, "lower_mark_eV": -5.7, "upper_mark_eV": -0.7}}, "shares_within_0.3_eV_of_the_valence_band_top_percent": {"Te 5p": 76, "Sb 5s": 11, "Sb 5p": 6, "In 5p": 2, "In 5s": 1, "Te 5s": 1, "the rest": 2}, "shares_within_0.3_eV_of_the_conduction_band_bottom_percent": {"Te 5p": 47, "In 5s": 18, "Sb 5p": 18, "Sb 5s": 5, "In 5p": 5, "Te 5s": 3, "the rest": 4}, "shares_of_the_highest_filled_state_percent": {"Te 5p": 75, "Sb 5s": 14, "Sb 5p": 5, "In 5s": 4, "In 5p": 1, "the rest": 2}, "shares_of_the_lowest_empty_state_percent": {"Sb 5p": 35, "Te 5p": 22, "In 5s": 18, "Te 5s": 13, "In 5p": 4, "Sb 5s": 3, "the rest": 4}}, "structure": {"cell": {"a": 12.768, "b": 4.25, "c": 14.131, "beta": 117.08}, "sites": [["In", "2e", 0.0472, 0.25, 0.4056], ["Sb", "2e", 0.2623, 0.25, 0.7664], ["Sb", "2e", 0.4471, 0.25, 0.3531], ["Sb", "2e", 0.9016, 0.25, 0.0655], ["Te", "2e", 0.1675, 0.25, 0.0917], ["Te", "2e", 0.4877, 0.25, 0.7661], ["Te", "2e", 0.6521, 0.25, 0.5494], ["Te", "2e", 0.6657, 0.25, 0.0717], ["Te", "2e", 0.8355, 0.25, 0.4263], ["Te", "2e", 0.9735, 0.25, 0.743]], "relaxed_in": "r²SCAN+rVV10", "starting_structure": "a calculated one from the Alexandria database"}, "ground_state": {"method": "r²SCAN+rVV10", "program": "our DFT code", "energy_above_hull_meV_per_atom": 72, "magnetic_order": "none"}, "notes_on_the_results": {"notes": ["Part of In 5p lies far down, among the s bands, which pull its lower mark down to −11.8 eV, and can pull its centre too, which comes out at −5.12 eV, so neither is given as a value.", "Part of Sb 5p lies far down, among the s bands, which pull its lower mark down to −9.2 eV, and can pull its centre too, which comes out at −3.85 eV, so neither is given as a value.", "The remaining notes are on the crystal's structure and ground state.", "The ground state's band edges weren't searched for again with spin–orbit coupling, so its gap with that may be too wide."]}, "run_times": {"this_property": ["Our DFT code, r²SCAN+rVV10 single point with density of states (20 atoms, 63 k-points, 325-point k-mesh for the density of states): 1.9 min on 16 vCPUs (AMD EPYC)."]}}